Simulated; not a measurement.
{"fragment": "Cp", "formula": "C5H5", "covered_by": "Si*, 24 in the cell, or 15.7 a nm²", "abbreviations": {"Cp": "cyclopentadienyl, C5H5"}, "face": "TaSi₂(10-12)", "about": "Part of a network of reactions for the thermal atomic layer deposition of TaSi2 on itself. The slab was cut from the crystal at rev-vdW-DF2's lattice (a = 4.800, c = 6.586 Å), and is 7.6 Å thick, with its lowest 52% of atoms held and Si outermost. In rev-vdW-DF2 it had the lowest surface energy of 24 endings of 6 low-index faces that aren't polar, each in its smallest cell, at chemical potentials midway between those of the film's equilibria with its two neighbouring solids. In rev-vdW-DF2's tests of this slab with Cl, CO and an adatom, a finer k-mesh than the energies' moved an energy of adsorption by up to 0.009 eV (0.6%), a wider cell (where the site was the same) by 0.01 eV (0.7%), and more held layers by 0.06 eV (3.8%), where the percentages are of those energies' mean size.", "method": "Plane-wave PAW DFT in our DFT code. rev-vdW-DF2 made the structures and vibrations, from starts that learned potentials proposed, and r²SCAN+rVV10, optB88-vdW and RPBE are single points on those structures. optB88-vdW is close kin to rev-vdW-DF2, so their agreement shows little. RPBE has no dispersion, so it binds large fragments too weakly, to the slab and to each other. A star marks what is adsorbed. Energies are electronic, with no zero-point energy unless they say so. PET-MAD ran with D3 dispersion. The slab is Ta27Si60, with its lowest 45 atoms held, in a cell of 1.53 nm² by 27.5 Å, with a dipole correction. Its k-mesh is 2×2 shifted for structures and 3×3 shifted for energies, which are extrapolated from a Gaussian smearing of 0.2 eV. Each energy had a search for lower electronic states. rev-vdW-DF2's also tested for a magnet, and the other methods have spin only where it found one. In a bond or a structure the slab's atoms are marked (s) and the layer's (l), and z is from the slab's highest atom under the layer alone. Atoms count as bonded within 1.22 times the sum of their covalent radii plus 0.1 Å, and hollows of different stacking aren't told apart. Wavenumbers are with the slab held still, so by the reduced mass the stretch of a bond to one of its atoms is too low, by up to about half where that atom is much the lighter. The layer is held still too, so the stretch of a heavy atom's bond to one of its light atoms can be several times too low. The layer serves as the surface. Its atoms stay near their places in the lowest arrangement found in which all touch the slab, and none of the slab's moves by over about 1.8 Å. Each energy is taken against that layer alone. Whatever the equation names is added to the whole layer. Whether such a layer would form, or last at a process's temperature, isn't tested here.", "the_layer_alone_in_rev-vdW-DF2": {"copies_by_their_bonds": {"Si to 1 Si": 7, "Si to 1 Si and 1 Ta": 4, "Si to 2 Si and 1 Ta": 4, "Si to 3 Si and 1 Ta": 3, "no bond to the slab": 2, "Si to 1 Si and 2 Ta": 2, "Si to 3 Si and 2 Ta": 1, "Si to 2 Si and 2 Ta": 1}, "contacts_of_bonding_length_between_copies": {"Si–Si": 36}, "it_rebuilds_the_face": "It moves atoms of the slab by up to about 1.6 Å."}, "known_errors": ["Against 9 binding energies of H, O and small molecules on Ru, Rh and Ir, derived from measurements, the mean absolute error was 0.33 eV (29% of the mean size) in rev-vdW-DF2, 0.49 (43%) in r²SCAN+rVV10, 0.33 (29%) in optB88-vdW and 0.29 (25%) in RPBE. In rev-vdW-DF2, all of them were too strong. RPBE's error is mostly that of NH₃ and two alkanes, which it binds too weakly or not at all. In rev-vdW-DF2, 7 differences between them of over 0.2 eV (0.61 on average) were 25% off, and 100% had the right sign. So rev-vdW-DF2 missed our pass mark (0.2 eV and 25%, with differences under 50% off and 85% right in sign). Trends between faces are barely tested. No measured case had a halogen, a precursor or a large ligand, or was on Mo or a compound.", "That check is of clean faces. Among spectators only two values were checked, water's binding among O on Ru and CO's barrier to burning among O on Rh (with 0.44 of a layer, against the measured 0.5), and the mean absolute error was 0.18 eV (20% of the mean size) in rev-vdW-DF2, 0.33 (37%) in r²SCAN+rVV10, 0.18 (21%) in optB88-vdW and 0.27 (30%) in RPBE. These are too few for a pass.", "A lower arrangement may exist. A fragment that is no step's reactant has seldom had such a start.", "Of 161 random states and tops on covered faces, a search twice as long from another seed found one lower by over 0.1 eV for 29 (18%), by 1.12 eV at most, and only a higher one for 25. It found one for 1 of the 2 that had none.", "In 14 random cases with no spin in the narrower cells, VASP's r²SCAN+rVV10 gave the saddles' heights over their two ends within 0.008 eV of this program's on average (1.0% of their mean size), and 0.04 eV at worst."], "search": "The learned potential PET-MAD relaxed 112 starts, and then 96 changes to the lowest. Another learned potential relaxed the lowest again, with more starts. DFT relaxed 3 of the proposed structures.", "reaction": "5 CH4(g) → (Cp)* + 7.5 H2(g)", "its_energy_eV": {"covered": {"rev-vdW-DF2": 4.62, "r²SCAN+rVV10": 5.13, "optB88-vdW": 4.47, "RPBE": 6.24, "range": "1.77 eV, 35% of their mean size (0.66 eV without RPBE)", "signs": "agree"}, "clean": {"rev-vdW-DF2": 5.19, "r²SCAN+rVV10": 5.8, "optB88-vdW": 5.19, "RPBE": 6.64}}, "rise_from_the_clean_face_eV": {"rev-vdW-DF2": -0.57, "r²SCAN+rVV10": -0.68, "optB88-vdW": -0.72, "RPBE": -0.4, "range": "0.32 eV, 54% of their mean size (0.15 eV without RPBE)", "signs": "agree"}, "in_rev-vdW-DF2": {"bonded": "C to 1 Si (×3)", "bonded_on_the_clean_face": "C to 1 Ta (×2); C to 1 Si", "bonds_to_the_slab_Å": {"C3–Si(l)": [1.96], "C5–Si(l)": [1.95], "C7–Si(l)": [1.97]}, "own_bonds_Å": {"C1–C3": 1.5, "C3–C5": 1.58, "C5–C7": 1.56, "C1–C9": 1.35, "C7–C9": 1.49}, "bader_charge_e": -1.69, "bader_charges_e": {"C1": -0.05, "C3": -0.56, "C5": -0.62, "C7": -0.54, "C9": -0.05}, "work_function_eV": {"the_layer_alone": 4.69, "with_it": 4.3}, "structure_Å": "C1 0.00 0.00 4.30; H2 0.53 -0.59 5.06; C3 -1.00 -0.61 3.37; H4 -1.76 -1.23 3.87; C5 -1.67 0.67 2.72; H6 -2.51 0.92 3.40; C7 -0.60 1.80 2.90; H8 -1.07 2.78 3.08; C9 0.22 1.30 4.04; H10 0.95 1.93 4.56; Si(l) -0.09 -1.79 2.10; Si(l) -2.58 0.83 1.00; Si(l) 0.59 2.03 1.35"}, "doubts": ["Some of these results are doubtful; see the notes after them."], "notes_on_the_results": {"doubts": ["(Cp)* moves distant atoms of the slab or the layer by up to 0.48 Å, so its energy may include a change of the face itself.", "In rev-vdW-DF2 1 of 3 starts of (Cp)* didn't stay as they were. The lowest of those moved an atom of the surface by 1.7 Å, 0.37 eV above the given state.", "The layer itself may not last. In rev-vdW-DF2 a structure of it in which a copy rose out of contact with the slab lay 0.34 eV lower, and was set aside."]}, "run_times": ["a search for a fragment's layers with the learned potential PET-MAD (120 atoms): 3,167 s on 16 vCPUs (AMD EPYC).", "anneals by molecular dynamics, and relaxations with a learned potential, and not DFT (111 atoms): 125 s on one shared H100.", "relaxations with a learned potential, and not DFT, 2 runs (111 to 121 atoms): 2 to 15 s each on one shared H100.", "rev-vdW-DF2 relaxation of a slab in our DFT code, 8 runs (111 to 121 atoms): 98 to 514 s each on 16 vCPUs (AMD EPYC, Intel Xeon).", "rev-vdW-DF2 single point on a slab in our DFT code, with a search for lower electronic states, 5 runs (111 to 121 atoms): 49 to 930 s each on 16 vCPUs (AMD EPYC, Intel Xeon).", "a search for a fragment's poses with the learned potential PET-MAD (121 atoms): 1,502 s on 16 vCPUs (Intel Xeon).", "r²SCAN+rVV10 single point on a slab in our DFT code, with a search for lower electronic states, 2 runs (111 to 121 atoms): 224 to 284 s each on 16 vCPUs (AMD EPYC).", "optB88-vdW single point on a slab in our DFT code, with a search for lower electronic states, 2 runs (111 to 121 atoms): 102 to 129 s each on 16 vCPUs (AMD EPYC, Intel Xeon).", "RPBE single point on a slab in our DFT code, with a search for lower electronic states, 2 runs (111 to 121 atoms): 86 to 122 s each on 16 vCPUs (AMD EPYC).", "rev-vdW-DF2 force constants of an adsorbate by finite differences in our DFT code, 2 runs (121 atoms): 873 to 894 s each on 16 vCPUs (AMD EPYC)."]}